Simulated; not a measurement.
{"formula": "Mg4Ta2O9", "space_group": "P-3c1", "property": "the band gap in LAK, TASK, mTASK or HLE17, semilocal stand-ins for a hybrid", "method": {"name": "a meta-GGA made for gaps, starting from the crystal as relaxed in r²SCAN", "program": "VASP 6.6.1", "settings": {"functional": "LAK"}, "run_in": "LAK", "in_general": "Each meta-GGA is self-consistent on the ground state's structure and magnetic order, without spin–orbit coupling. In our tests against measured gaps, mean errors for s–p semiconductors and wide-gap insulators were: TASK +0.1 and −0.5 eV, mTASK +0.4 and +0.5, LAK −0.2 and −2.4, HLE17 −0.3 and −1.7, and r²SCAN −0.6 and −2.5. All were low for oxides with empty d shells, and TASK averaged −0.7 in oxides and fluorides. VASP gives the levels, and our own scripts find the band edges. Any check in GPAW calls Libxc through a wrapper of our own for LAK and HLE17, and makes some of its PAW files afresh."}, "structure": {"cell": {"a": 5.155, "c": 14.029}, "sites": [["Mg", "4d", "1/3", "2/3", 0.0162], ["Mg", "4d", "1/3", "2/3", 0.3094], ["Ta", "4c", 0, 0, 0.1427], ["O", "6f", 0.2885, 0, 0.25], ["O", "12g", 0.0287, 0.3467, 0.9153]], "relaxed_in": "r²SCAN", "starting_structure": "a measured one from the Crystallography Open Database"}, "values": {"band_gap_in_LAK_in_eV": 5.04, "excess_of_the_least_direct_gap_over_the_band_gap_in_LAK_in_eV": 0.01}, "notes_on_the_results": {"notes": ["Band gap in LAK, by VASP, on the structure that r²SCAN gave: 5.04 eV, indirect, from K to Γ. The least direct gap is 5.05 eV, at Γ.", "Band gap in r²SCAN itself, by our DFT code in the ground state: 4.85 eV, direct, at Γ."]}, "run_times": {"this_calculation": ["VASP, LAK ground state and band-edge search (30 atoms, 36 k-points): 10 min on 16 vCPUs (AMD EPYC)."]}}